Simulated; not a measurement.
{"formula": "Ba2ScV3O11", "space_group": "P2_1/c", "property": "electric field gradients and quadrupole couplings", "method": {"name": "r²SCAN", "program": "dft", "known_error": "In our tests on 74 crystals, 83 quadrupole couplings of various elements lay typically 10% from the measured ones, and within 25% four times in five, though small ones can be far off."}, "notes": ["The gradients are for atoms at rest. Vzz is the tensor's principal value of largest size. A coupling is the size of eQVzz/h, for the isotope's tabulated quadrupole moment Q (Stone, IAEA, INDC(NDS)-0833, 2021). A site's number counts its element's sites in the structure's order.", "The remaining notes are on the crystal's structure and ground state.", "In our tests on thirteen oxides of pentavalent V, the gap in r²SCAN was from 13% narrower than the measured one to 30% wider, and more often wider."], "caution": "Some of these results are doubtful; see the notes after them.", "values": {"sites": {"Ba1": {"Vzz_1e21_V_per_m2": 7.26, "asymmetry": 0.87, "isotope": "137Ba", "quadrupole_coupling_size_MHz": 41.4, "highest_NQR_line_MHz": 23.2}, "Ba2": {"Vzz_1e21_V_per_m2": 11.6, "asymmetry": 0.58, "isotope": "137Ba", "quadrupole_coupling_size_MHz": 66.0, "highest_NQR_line_MHz": 34.8}, "Sc": {"Vzz_1e21_V_per_m2": -5.1, "asymmetry": 0.94, "isotope": "45Sc", "quadrupole_coupling_size_MHz": 27.1, "highest_NQR_line_MHz": 5.26}, "V1": {"Vzz_1e21_V_per_m2": 2.7, "asymmetry": 0.81, "Vzz_axis": "at 51° to its shortest bond (to O)", "isotope": "51V", "quadrupole_coupling_size_MHz": 3.4, "highest_NQR_line_MHz": 0.676}, "V2": {"Vzz_1e21_V_per_m2": 2.74, "asymmetry": 0.7, "Vzz_axis": "at 66° to its shortest bond (to O)", "isotope": "51V", "quadrupole_coupling_size_MHz": 3.45, "highest_NQR_line_MHz": 0.7}, "V3": {"Vzz_1e21_V_per_m2": -2.21, "asymmetry": 0.78, "Vzz_axis": "at 39° to its shortest bond (to O)", "isotope": "51V", "quadrupole_coupling_size_MHz": 2.78, "highest_NQR_line_MHz": 0.556}, "O1": {"Vzz_1e21_V_per_m2": -2.18, "asymmetry": 0.67, "isotope": "17O", "quadrupole_coupling_size_MHz": 1.35, "highest_NQR_line_MHz": 0.377}, "O2": {"Vzz_1e21_V_per_m2": -2.21, "asymmetry": 0.74, "isotope": "17O", "quadrupole_coupling_size_MHz": 1.37, "highest_NQR_line_MHz": 0.378}, "O3": {"Vzz_1e21_V_per_m2": -1.63, "asymmetry": 1.0, "isotope": "17O", "quadrupole_coupling_size_MHz": 1.01, "highest_NQR_line_MHz": 0.266}, "O4": {"Vzz_1e21_V_per_m2": -1.68, "asymmetry": 0.98, "isotope": "17O", "quadrupole_coupling_size_MHz": 1.04, "highest_NQR_line_MHz": 0.275}, "O5": {"Vzz_1e21_V_per_m2": 3.94, "asymmetry": 0.15, "isotope": "17O", "quadrupole_coupling_size_MHz": 2.44, "highest_NQR_line_MHz": 0.728}, "O6": {"Vzz_1e21_V_per_m2": -2.14, "asymmetry": 0.11, "isotope": "17O", "quadrupole_coupling_size_MHz": 1.33, "highest_NQR_line_MHz": 0.397}, "O7": {"Vzz_1e21_V_per_m2": 2.09, "asymmetry": 0.84, "isotope": "17O", "quadrupole_coupling_size_MHz": 1.29, "highest_NQR_line_MHz": 0.351}, "O8": {"Vzz_1e21_V_per_m2": 2.01, "asymmetry": 0.77, "isotope": "17O", "quadrupole_coupling_size_MHz": 1.24, "highest_NQR_line_MHz": 0.342}, "O9": {"Vzz_1e21_V_per_m2": -2.49, "asymmetry": 0.39, "isotope": "17O", "quadrupole_coupling_size_MHz": 1.54, "highest_NQR_line_MHz": 0.45}, "O10": {"Vzz_1e21_V_per_m2": 2.24, "asymmetry": 0.74, "isotope": "17O", "quadrupole_coupling_size_MHz": 1.39, "highest_NQR_line_MHz": 0.382}, "O11": {"Vzz_1e21_V_per_m2": 2.52, "asymmetry": 0.79, "isotope": "17O", "quadrupole_coupling_size_MHz": 1.56, "highest_NQR_line_MHz": 0.427}}}, "structure": {"cell": {"a": 12.024, "b": 7.664, "c": 11.356, "beta": 103.1}, "sites": [["Ba", "4e", 0.0559, 0.2435, 0.3897], ["Ba", "4e", 0.2745, 0.7322, 0.9431], ["Sc", "4e", 0.4977, 0.541, 0.7635], ["V", "4e", 0.1868, 0.0134, 0.1699], ["V", "4e", 0.1936, 0.0257, 0.6725], ["V", "4e", 0.4061, 0.2504, 0.9552], ["O", "4e", 0.1119, 0.5656, 0.7652], ["O", "4e", 0.1197, 0.5599, 0.0429], ["O", "4e", 0.123, 0.559, 0.5335], ["O", "4e", 0.1346, 0.5495, 0.2812], ["O", "4e", 0.1674, 0.2551, 0.6624], ["O", "4e", 0.2842, 0.138, 0.4303], ["O", "4e", 0.3237, 0.565, 0.7073], ["O", "4e", 0.3338, 0.5348, 0.1966], ["O", "4e", 0.3796, 0.0426, 0.9732], ["O", "4e", 0.4722, 0.2274, 0.3293], ["O", "4e", 0.5015, 0.1694, 0.5864]], "relaxed_in": "r²SCAN", "starting_structure": "a calculated one from the Materials Project"}, "ground_state": {"method": "r²SCAN", "program": "dft", "energy_above_hull_meV_per_atom": 12, "magnetic_order": "none"}, "notes_on_the_results": {"notes": ["By Löwdin's projections, V1's d orbitals hold 3.29 electrons, and dxy + dx²−y² − (dxz + dyz)/2 − dz² is +0.08, with z along the axis of Vzz; V2's d orbitals hold 3.30 electrons, and dxy + dx²−y² − (dxz + dyz)/2 − dz² is +0.11, with z along the axis of Vzz; V3's d orbitals hold 3.29 electrons, and dxy + dx²−y² − (dxz + dyz)/2 − dz² is −0.14, with z along the axis of Vzz. These counts move charge from anions to cations, so they compare only between sites with like neighbours, and to about 0.03 electron. A positive imbalance makes Vzz more positive, but uneven p orbitals, which aren't counted, often outweigh it.", "Where the asymmetry is near 1, Vzz's sign and axis say little.", "The remaining notes are on the crystal's structure and ground state.", "The crystal's relaxation moved far from the starting structure."]}, "run_times": {"this_property": ["r²SCAN single point with electric field gradients (68 atoms, 36 k-points): 80 s on 16 vCPUs (Intel Xeon).", "r²SCAN single point (68 atoms, 36 k-points): 2.0 min on 16 vCPUs (Intel Xeon).", "Together these used 53 vCPU-minutes."]}}